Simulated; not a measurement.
{"material": "amorphous In₇₅Sn₁₅Ga₁₀ oxide", "nominal_atomic_percent": {"Ga": 3.88, "In": 29.13, "O": 61.17, "Sn": 5.83}, "how_its_cells_were_made": "The learned potential PET-MAD-S 1.6 cooled 6 melts of about 103 atoms (starting temperature 3100 to 3400 K) at 69 to 220 K/ps, with its pressure corrected to DFT's, to 45% of their starting temperature, and then to 300 K in a few ps. VASP, in r²SCAN+rVV10 without spin, then relaxed each glass's atoms and volume at 0 K. Springs kept the hot anions from pairing. So fast a quench leaves more disorder than a real glass has, and the composition may really crystallise or unmix.", "cell": "Number 5 of 6. One cell's values scatter about the glass's.", "atoms_in_the_cell": {"Ga": 4, "In": 30, "O": 63, "Sn": 6}, "structure": {"method": "A learned potential's quench, last relaxed in r²SCAN+rVV10 by our DFT code.", "cubic_cell_side_angstrom": 11.018, "positions_angstrom": {"Ga": [[10.88, 6.16, 0.45], [9.34, 5.15, 2.97], [8.75, 1.94, 4.18], [1.14, 9.24, 5.81]], "In": [[7.66, 8.18, 1.29], [6.47, 10.53, 10.2], [2.92, 9.9, 8.63], [4.61, 8.59, 2.57], [0.53, 3.3, 2.52], [3.62, 2.73, 2.82], [7.65, 5.29, 10.11], [0.15, 1.4, 6.6], [4.9, 7.07, 10.24], [9.78, 8.29, 9.52], [4.33, 10.77, 5.48], [5.33, 2.94, 0.09], [3.81, 1.73, 8.46], [3.19, 0.52, 0.59], [9.58, 10.71, 1.57], [7.47, 8.29, 4.49], [0.47, 0.99, 9.72], [7.33, 2.19, 8.38], [2.23, 6.88, 7.98], [2.06, 8.58, 0.53], [10.39, 4.42, 8.5], [5.99, 8.21, 7.42], [8.65, 2.52, 0.54], [2.08, 3.73, 6.03], [6.14, 5.36, 2.21], [10.64, 8.1, 3.0], [7.76, 5.13, 5.66], [4.59, 6.04, 5.21], [4.83, 4.72, 8.03], [6.27, 0.4, 2.73]], "O": [[9.44, 5.61, 6.94], [1.7, 10.48, 10.49], [8.89, 6.53, 4.4], [2.32, 4.21, 3.46], [0.1, 3.47, 6.76], [1.38, 4.91, 0.82], [5.97, 4.6, 4.19], [4.38, 1.55, 4.25], [8.73, 9.13, 2.93], [0.22, 7.88, 4.96], [9.52, 6.66, 1.75], [6.83, 3.61, 6.77], [4.87, 1.51, 1.58], [10.54, 1.73, 3.53], [6.93, 1.57, 4.4], [4.32, 9.47, 7.07], [5.49, 3.0, 9.03], [6.33, 6.02, 8.72], [2.87, 3.61, 8.08], [7.35, 0.15, 8.32], [9.85, 4.01, 1.5], [1.06, 5.63, 9.13], [3.83, 7.19, 1.09], [4.32, 4.44, 1.7], [1.45, 8.74, 7.51], [1.61, 5.8, 6.2], [1.26, 7.2, 2.05], [5.02, 1.35, 6.78], [3.64, 6.93, 3.69], [1.92, 1.57, 2.23], [3.08, 8.05, 9.64], [8.72, 9.44, 10.99], [6.18, 9.79, 1.25], [7.29, 9.51, 6.11], [3.18, 9.84, 1.76], [6.12, 8.62, 9.44], [7.04, 4.01, 0.8], [4.17, 6.61, 7.22], [5.55, 9.83, 3.99], [6.42, 7.35, 2.91], [6.47, 6.87, 5.83], [10.97, 10.6, 5.44], [8.62, 3.51, 9.38], [1.98, 0.75, 8.05], [6.64, 6.58, 0.44], [0.5, 3.07, 9.74], [4.38, 0.11, 9.79], [10.23, 1.18, 0.33], [4.17, 4.08, 5.93], [2.44, 10.08, 4.71], [3.2, 2.49, 10.67], [0.33, 10.04, 2.48], [9.57, 6.09, 10.0], [3.92, 5.2, 9.97], [1.73, 1.81, 5.21], [8.23, 1.14, 2.29], [11.02, 5.1, 3.76], [8.58, 3.84, 4.11], [9.3, 8.71, 7.66], [10.18, 0.46, 8.22], [7.0, 1.51, 10.64], [0.25, 7.88, 10.82], [9.0, 1.3, 6.0]], "Sn": [[2.74, 5.83, 2.22], [10.77, 6.01, 5.51], [2.18, 4.15, 9.99], [5.62, 2.71, 5.37], [1.11, 0.4, 3.81], [8.77, 10.54, 7.05]]}}, "density": {"method": "The volume that VASP's r²SCAN+rVV10 gave after the learned potential's quench.", "known_error": "It was 4% from the measured density (root mean square) in 45 oxide glasses and dense films.", "g_per_cm3": 6.76}, "thermal_conductivity": {"method": "Calculated by the harmonic theory of Allen and Feldman, in r²SCAN+rVV10 without spin, by our plane-wave PAW DFT code. That relaxed the cell's atoms again at its volume, to 0.003 eV/Å, and found its force constants by perturbation theory, at 500 eV and Γ. They were interpolated to 4×4×4 wavevectors, with the long-ranged forces of the Born charges. A mode's diffusivity sums its couplings to the others by the heat flux, and we gave that sum's delta function a Gaussian's standard deviation of 1 meV, which is four spacings of the lower half of the modes. The modes have Bose–Einstein statistics, and the structure is frozen at every temperature. Anharmonicity, the long free paths of sound waves, any electrons' heat and a film's interfaces are left out.", "known_error": "It usually reads low, and it failed its check on films. For about 55 bulk oxide glasses at room temperature, it gave a median 0.8 of the measured value, and 0.65 to 1.1 for eight in ten. About a quarter of those were measured as diffusivities, which we multiplied by our own heat capacities. For 19 oxide and nitride films the median was 0.8 too, but that range was 0.5 to 1.6, and it predicted the changes between one laboratory's films no better than assuming none. In–Zn and In–Ga–Zn oxides read 0.45 to 0.75, and no oxide of Hf or Zr could be checked. Other temperatures are nearly unchecked, and the cold values can be much lower still, as Si₃N₄'s was at 100 K.", "at_300_k_w_per_m_k": 0.788, "along_x_y_and_z_at_300_k_w_per_m_k": [0.798, 0.825, 0.742], "by_temperature_w_per_m_k": {"100 K": 0.436, "150 K": 0.575, "200 K": 0.674, "250 K": 0.741, "300 K": 0.788, "400 K": 0.845, "500 K": 0.875, "600 K": 0.893}}, "dielectric_response": {"method": "Perturbation theory in r²SCAN+rVV10 by our DFT code, on a shifted 2×2×2 mesh, with the ions' part from the harmonic modes at Γ. One soft mode can dominate that part in a cell.", "known_error": "These weren't themselves checked against measurements. In 356 oxide cells both constants were a median 2% above those of a method in VASP, whose static constant erred by about 25% against measured oxides. That one was 1.6 to 1.8 times too high for five of nine films with much La or Zr, and only 0.4 to 0.6 of the four highest measured constants, those of Nb₂O₅, SrTa₂O₆, LaLuO₃ and a bismuth borate.", "electronic_dielectric_constant": 4.41, "static_dielectric_constant": 16.6, "mean_born_charges_e": {"Ga": 3.04, "In": 3.27, "O": -2.13, "Sn": 4.01}}, "notes_on_the_results": {"remarks": ["4 of the 6 melts showed Bragg peaks at first, and ended amorphous only when cooled again, faster."]}, "run_times": ["r²SCAN+rVV10 relaxation, perturbation theory with a field and Allen–Feldman sums in our DFT code (103 atoms): 817 s on 16 vCPUs (AMD EPYC)."]}